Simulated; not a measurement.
{"formula": "BaSrCu2O4", "space_group": "Amm2", "property": "lattice thermal conductivity", "of": {"temperature_K": 600}, "method": {"name": "the phonons' Boltzmann equation with three-phonon, four-phonon and isotope scattering but none by spins, and wave-like tunnelling between branches, on forces from r²SCAN", "program": "The DFT code, phono3py 4.13 and FourPhonon 1.3, with our own scripts for the force constants", "known_error": "In our test of r²SCAN near 300 K on 7 crystals with such strongly damped phonons, it was typically a factor of 1.4 from the measured value, and mostly too low. None of those was a metal or a magnet, or held hydrogen."}, "notes": ["Ba and Sr are ordered here on sites with like surroundings, over which a real sample may mix them at random. The conductivity is the ordered model's. Scattering by disorder is left out, so the disordered alloy's may be several times lower, above all where it mixes unlike masses.", "The conductivity is a mean over directions, for the perfect lattice as it is at 0 K, whether or not that survives to this temperature.", "The force constants were fitted to the forces in 86 randomly displaced supercells, with Born charges found by perturbation theory with PBEsol+U, on the crystal as relaxed in that, with a U of 7 eV on Cu.", "The strongest bonds set the cubic forces' share, which says little of a loosely held atom.", "The carriers' medians are weighted by the heat that each mode carries, and that of the free path needn't be the product of the other two. These medians follow whichever modes still carry the heat, so more scattering can raise them.", "The carriers' speed along a direction is only its part that way, and the figures that name no direction are of the mean.", "Branches are counted from the lowest at each wavevector.", "The phonons' mesh has 1,350 wavevectors, and a listed mode's share of the heat is that of all its equivalent wavevectors together. The modes nearest Γ also stand for the longer waves that the mesh misses, so their shares, and those of the lowest frequencies, depend on the mesh. The four-phonon rates are sampled at random, so the lifetime and share of a mode that is scattered mostly that way can be far off.", "Tunnelling between branches is in the conductivity, and is left out of the shares of the heat and of the medians.", "An element's sites are numbered in the order in which the structure lists them.", "The heat capacity and the diffusivity too are the vibrations' alone.", "Wavevectors q are in the reciprocal axes of the conventional cell.", "The remaining notes are on the crystal's structure and ground state.", "r²SCAN can choose the wrong magnetic order, or give one to a crystal that really has none."], "caution": "Some of these results are doubtful; see the notes after them.", "structure": {"cell": {"a": 3.974, "b": 3.785, "c": 16.406}, "sites": [["Ba", "2a", 0, 0, 0], ["Sr", "2b", 0.5, 0, 0.3319], ["Cu", "2a", 0, 0, 0.7288], ["Cu", "2b", 0.5, 0, 0.6064], ["O", "2a", 0, 0, 0.6151], ["O", "2a", 0, 0, 0.8427], ["O", "2b", 0.5, 0, 0.4887], ["O", "2b", 0.5, 0, 0.7226]], "relaxed_in": "r²SCAN", "starting_structure": "a calculated one from the Open Quantum Materials Database"}, "values": {"conductivity_W_per_m_K": 1.9, "conductivity_by_axis_W_per_m_K": {"a": 2.6, "b": 1.3, "c": 1.7}, "isotopically_pure_conductivity_W_per_m_K": 1.9, "conductivity_in_100_nm_grains_W_per_m_K": 1.6, "conductivity_by_axis_within_one_100_nm_grain_W_per_m_K": {"a": 2.3, "b": 1.2, "c": 1.4}, "frequency_below_which_heat_is_carried_in_100_nm_grains_cm-1": {"50%": 70, "90%": 326}, "percent_of_heat_by_the_lowest_three_branches_in_100_nm_grains": 64, "lattice_thermal_diffusivity_mm2_per_s": 0.72, "isochoric_heat_capacity_MJ_per_m3_K": 2.57, "heat_carriers": {"median_free_path_nm": 7.0, "median_speed_km_per_s": 2.6, "median_lifetime_ps": 2.8, "percent_of_heat_capacity_that_carries_half_the_heat": 1.3}, "heat_carriers_along_the_best_direction": {"median_speed_km_per_s": 2.1, "median_lifetime_ps": 2.2, "percent_of_heat_capacity_that_carries_half_the_heat": 1.4}, "heat_carriers_along_the_worst_direction": {"median_speed_km_per_s": 1.6, "median_lifetime_ps": 2.9, "percent_of_heat_capacity_that_carries_half_the_heat": 0.84}, "frequency_below_which_heat_is_carried_cm-1": {"50%": 59, "90%": 287}, "percent_of_heat_by_frequency_cm-1": {"0 to 50": 39, "50 to 100": 36, "100 to 150": 7, "150 to 200": 4, "200 to 250": 2, "250 to 300": 2, "300 to 350": 2, "350 to 400": 2, "400 to 450": 3, "over 450": 3}, "percent_of_heat_by_branch": {"1": 20, "2": 28, "3": 21, "4": 5, "5": 3, "6": 2, "7 to 24": 21}, "modes_that_carry_the_most_heat": [{"branch": 2, "at": "q = (1/15, 0, 0)", "equivalent_wavevectors": 2, "frequency_cm-1": 18, "speed_km_per_s": 3.3, "lifetime_ps": 66, "percent_of_heat": 4.1}, {"branch": 2, "at": "q = (0, 0, 1/3)", "equivalent_wavevectors": 2, "frequency_cm-1": 22, "speed_km_per_s": 3.2, "lifetime_ps": 36, "percent_of_heat": 2.7}, {"branch": 3, "at": "q = (1/15, 0, 1/3)", "equivalent_wavevectors": 4, "frequency_cm-1": 53, "speed_km_per_s": 5.8, "lifetime_ps": 6.8, "percent_of_heat": 2.5}, {"branch": 3, "at": "q = (1/15, 1/15, 1/3)", "equivalent_wavevectors": 8, "frequency_cm-1": 56, "speed_km_per_s": 5.3, "lifetime_ps": 4.1, "percent_of_heat": 2.3}, {"branch": 3, "at": "q = (0, 1/15, 1/3)", "equivalent_wavevectors": 4, "frequency_cm-1": 46, "speed_km_per_s": 5.3, "lifetime_ps": 5.5, "percent_of_heat": 1.8}, {"branch": 3, "at": "q = (0, 0, 1/3)", "equivalent_wavevectors": 2, "frequency_cm-1": 42, "speed_km_per_s": 6.0, "lifetime_ps": 6.7, "percent_of_heat": 1.8}, {"branch": 3, "at": "q = (1/15, 0, 0)", "equivalent_wavevectors": 2, "frequency_cm-1": 32, "speed_km_per_s": 5.7, "lifetime_ps": 9.3, "percent_of_heat": 1.7}, {"branch": 3, "at": "q = (0, 1/15, 0)", "equivalent_wavevectors": 2, "frequency_cm-1": 25, "speed_km_per_s": 4.2, "lifetime_ps": 16, "percent_of_heat": 1.7}], "heat_capacity_weighted_anharmonic_linewidth_percent_of_frequency": 7.8, "cubic_forces_at_classical_thermal_displacements_percent_of_harmonic": 27, "four_phonon_percent_of_heat_carrying_phonons_scattering": 19, "tunnelling_percent_of_conductivity": 20}, "ground_state": {"method": "r²SCAN", "program": "dft", "energy_above_hull_meV_per_atom": 21, "magnetic_order": "antiferromagnetic"}, "notes_on_the_results": {"notes": ["The forces are those of the antiferromagnetic state that was calculated, at 0 K. Its spins then have less symmetry than the crystal, so the fit averages the force constants over their domains, and misses the harmonic forces by 2.8%. Heat that the spins carry is left out, and so is their scattering of phonons. That scattering would lower the lattice's part, above all where the spins are disordered. In our test at 300 K, MnF₂, MnO and MnTe, and NiO and Fe₂O₃ with a U, came out at 0.7 to 1.4 times their measured conductivities, but Cr₂O₃ at 3.4 times.", "The conductivity would be 23% higher without four-phonon scattering, and 2% lower in the relaxation-time approximation.", "Our own correction for the longest sound waves, which phono3py's mesh samples poorly, gives 9% of the conductivity.", "The grains' walls are taken to scatter every phonon. The conductivity in grains includes 0.37 W/(m K) of tunnelling, which was calculated again with the walls' scattering added to the modes' widths. The values by axis within one grain include tunnelling.", "Tunnelling isn't calculated again for the mean values without four-phonon scattering and with one isotope of each element, but is held at 0.37 W/(m K).", "By the fitted force constants, the lowest optical mode at Γ is 70 cm⁻¹, moving the atoms mostly along b, with 32% of its kinetic energy on O (24% on O2), 30% on Cu (21% on Cu1), 26% on Ba and 13% on Sr; and the lowest mode of the waves that double the cell, at the zone-boundary point q = (0, 0, 1), is 29 cm⁻¹, moving the atoms mostly along b, with 47% of its kinetic energy on Ba, 21% on O, 19% on Cu (13% on Cu2) and 14% on Sr. Under 40 cm⁻¹ the fit can be off by tens of cm⁻¹, and can hide a weak instability. A mode can be low because its atoms are heavy, so these shares needn't show which atom is held most loosely.", "At 600 K its phonons are strongly damped. Heat then also shifts their frequencies, which is left out, and can change the value by a third or more.", "A separate calculation of its harmonic spectrum, by frozen waves, found no imaginary mode at its own wavevectors.", "The remaining notes are on the crystal's structure and ground state.", "Without a U, the gap in r²SCAN of a compound with moments on an open d shell can be several times too narrow."]}, "run_times": {"this_property": ["Drawing of randomly displaced supercells: 2 s on 4 vCPUs (AMD EPYC).", "r²SCAN single point, 90 runs (spin-polarised): from 11 s (48 atoms, 6 k-points) to 85 s (80 atoms, 18 k-points) on 16 vCPUs (AMD EPYC), summing to 49 min.", "PBEsol+U single point, 4 runs (16 atoms, spin-polarised): from 12 s (24 k-points, light settings) to 28 s (50 k-points) on 4 vCPUs (AMD EPYC), summing to 77 s.", "PBEsol+U single point (16 atoms, 196 k-points, spin-polarised): 20 s on 16 vCPUs (AMD EPYC).", "PBEsol+U search for the lowest filling of the orbitals, 2 runs (16 atoms, 12 k-points, spin-polarised, light settings): 11 to 15 s each on 4 vCPUs (AMD EPYC).", "PBEsol+U relaxation (16 atoms, 50 k-points, spin-polarised, 6 steps): 17 s on 16 vCPUs (AMD EPYC).", "PBEsol+U single point with band energies, 3 runs (16 atoms, 196 k-points, spin-polarised): from 31 s (bands at 15 k-points) to 56 s (bands at 156 k-points) on 16 vCPUs (AMD EPYC), summing to 2.3 min.", "PBEsol+U DFPT permittivity and Born charges with their ground state (16 atoms, 112 k-points, further k-points of its own for the field's response, spin-polarised): 2.7 min on 16 vCPUs (AMD EPYC).", "phono3py and FourPhonon, phonon Boltzmann transport with three-phonon scattering and randomly sampled four-phonon processes, after a fit of force constants to given forces (8 atoms, 1,350 three-phonon q-points): 5.5 min on 16 vCPUs (AMD EPYC).", "Together these used 16 vCPU-hours."]}}